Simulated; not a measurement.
{"material": "amorphous SiO₂/largely crystalline HfO₂ with an oxide layer of 50% P and 50% U", "family": "dipole layers between amorphous silica and largely crystalline hafnia", "design": {"dopant": "U", "codopant": "P", "share": 50}, "added_cations_1e14_per_cm2": {"P": 3.63, "U": 3.63}, "method": "Learned potentials made this structure. NEP89 quenched the two films, and PET-MAD relaxed them, and then, with every mass set to 25 u, melted the middle of the stack at 5000 K, held it at 3200 K for 4.5 ps, cooled it to 1400 K in 9 ps and then to 100 K, and relaxed it. r²SCAN at 500 eV (PAW, Γ point, dipole correction) then relaxed it for up to 12 steps, towards 0.12 eV/Å. Atoms tagged 0 stayed where the potentials put them, and those tagged 2 moved as one body. The undoped stacks' and crystalline oxides' values were calculated beforehand in the DFT code, with the same PAW files. A threshold shift is the vacuum step of a blank, which is the same stack with a layer of HfO₂, less this stack's. In trials with P alone, no chain of bonds joined the silica to the hafnia in 3 of 16 cells. The shift of such a cell is that of two separate faces with the oxide between them, and not of a bonded gate stack.", "check_against_measurements": "This method missed its check: for six elements, differences between mean shifts were 0.32 V off, where 0.25 was allowed and predicting no change gives 0.44. That supports a large change's direction, and not its size. The other quantities are unchecked. No measured shift was compared for P. No measured shift was compared for U.", "limits": "There is no silicon channel, gate metal or fixed charge, and the layer was put at the interface by hand. The potentials have no explicit long-range electrostatics. PET-MAD's energies favour large dipoles more than r²SCAN's do, so it probably exaggerates differences between layers. The slab's free faces can set its gap. The melt's height is fixed by an assumed volume for each oxide, which the added thickness mostly repeats.", "note": "This is one small glass. Its step scatters from glass to glass by 0.6 to 1.2 V, depending on the layer, so only the mean of many is a prediction. A state's shares are as the DFT code divides it among the atoms, and another division would give other shares.", "zero_of_the_shifts": "The blank only adds HfO₂ to HfO₂, which should shift nothing, yet its vacuum step lies 0.26 ± 0.05 V from that of the stack with no layer, for an unknown cause. So the zero of these shifts is unsure by about that much, and those from the blank were mostly more negative than the measured ones.", "threshold_shift_of_all_cells_V": {"mean": -0.467, "standard_error": 0.073, "cells": 119, "mean_from_the_stack_with_no_layer": -0.19}, "left_out_of_the_mean_because": "the gap was under 0.2 eV", "r2SCAN": {"vacuum_step_hafnia_less_silica_eV": 0.351, "slab_gap_eV": 0.044, "highest_filled_state_shares": {"O": 0.96, "Si": 0.0, "Hf": 0.04, "U": 0.0, "P": 0.0}, "lowest_empty_state_shares": {"O": 0.08, "Si": 0.0, "Hf": 0.0, "U": 0.92, "P": 0.0}, "threshold_shift_V": -2.209, "largest_force_left_eV_per_angstrom": 0.112, "dopants": {"P": {"effective_coordination_number": 3.96, "oxygen_bond_angstrom": 1.539, "share_of_its_oxygens_on_Si": 0.06, "share_of_its_oxygens_on_Hf": 0.69}, "U": {"effective_coordination_number": 3.93, "oxygen_bond_angstrom": 1.979, "share_of_its_oxygens_on_Si": 0.22, "share_of_its_oxygens_on_Hf": 0.39}}, "Si_O_Si_bridges": 44, "oxygens_on_one_Si": 8, "O_O_bonds": 0}, "structure_from_the_learned_potentials": {"cell_angstrom": [10.5, 10.5, 31.0], "elements": "O O Si O Si O O O O O Si Si O O O O O O O Si O O Si O O O O O Si O O O O Si O Si O Si O O Si O O O Si O O O Si O Si Si Si Si Si O O O O O O O O O Si Si Si Si O Si O Si Hf O O O Hf Hf O O O O O O Hf Hf O O O O O O O O O O O O O O O Hf Hf O O Hf Hf O O Hf Hf O O O Hf O O Hf Hf Hf O Hf O O O O O Hf O O Hf Hf O Hf O O O O Hf Hf O O Hf Hf O O U O O O O O O O O O P O O O O O U O O O O O P P U U O P", "tags": "000100110111100000111011001101010000010101100100101111111100111110000000112212212121222121111221222222112111122221221122112121122211211112121112111111111111111111111111111111", "positions_angstrom": [[3.497, 2.172, 6.478], [4.709, 10.22, 8.805], [0.591, 2.062, 8.84], [9.08, 2.854, 12.472], [2.102, 1.363, 6.488], [1.678, 7.81, 5.38], [0.905, 2.1, 10.452], [2.828, 3.554, 11.544], [9.574, 1.588, 8.496], [8.683, 0.72, 10.77], [6.813, 3.966, 9.933], [8.431, 4.343, 12.511], [5.397, 3.828, 10.719], [1.025, 2.388, 5.823], [9.637, 4.157, 6.571], [4.038, 8.484, 6.032], [7.383, 0.137, 8.447], [5.687, 0.768, 6.638], [5.238, 7.854, 10.633], [4.15, 4.482, 11.488], [7.446, 2.595, 9.428], [10.448, 8.305, 9.113], [4.649, 1.017, 9.782], [7.832, 4.645, 11.001], [1.365, 6.654, 7.761], [8.922, 6.267, 8.192], [7.97, 7.59, 10.284], [2.373, 7.839, 10.065], [2.509, 8.99, 6.138], [10.019, 0.381, 12.861], [2.26, 10.498, 5.613], [3.24, 1.12, 10.481], [4.19, 7.248, 8.409], [8.236, 1.189, 9.315], [9.948, 6.637, 5.845], [6.011, 10.142, 7.779], [7.526, 5.428, 6.151], [3.924, 7.214, 9.978], [5.747, 3.474, 6.553], [6.615, 6.785, 12.529], [4.978, 2.168, 7.093], [6.921, 9.293, 11.969], [3.202, 1.89, 17.789], [4.911, 2.234, 8.736], [9.001, 5.64, 6.7], [5.486, 6.317, 14.95], [5.216, 6.1, 6.513], [1.629, 1.094, 8.037], [0.099, 9.442, 13.299], [0.963, 3.523, 8.2], [5.999, 5.675, 13.543], [9.308, 7.152, 9.473], [6.186, 0.202, 12.291], [2.252, 1.998, 11.417], [6.719, 7.853, 11.337], [3.581, 5.791, 10.674], [3.502, 1.911, 15.252], [2.223, 1.339, 12.852], [6.573, 4.87, 8.606], [2.074, 9.091, 7.691], [7.353, 1.075, 12.987], [5.836, 0.909, 10.855], [7.221, 4.585, 13.598], [8.976, 6.66, 18.868], [8.806, 1.268, 12.3], [6.244, 4.941, 6.999], [4.938, 7.596, 7.041], [1.471, 7.997, 8.686], [6.199, 8.6, 7.313], [1.042, 6.544, 6.162], [1.518, 5.007, 5.878], [0.704, 3.779, 6.598], [2.822, 9.6, 21.392], [0.694, 6.008, 17.891], [6.368, 6.527, 23.804], [9.868, 4.004, 23.615], [3.209, 10.309, 18.212], [8.118, 5.412, 24.097], [8.114, 9.291, 25.55], [8.537, 2.422, 20.979], [6.368, 4.003, 23.613], [8.235, 5.302, 21.904], [2.868, 6.527, 23.806], [7.653, 2.394, 18.622], [4.617, 5.413, 24.096], [1.116, 0.164, 24.082], [8.121, 6.852, 25.617], [2.322, 7.739, 21.216], [9.867, 1.284, 23.796], [4.624, 10.352, 21.976], [5.136, 10.467, 17.701], [6.247, 5.933, 19.261], [3.237, 6.702, 16.208], [4.615, 9.292, 25.554], [4.618, 6.852, 25.62], [1.025, 5.288, 21.908], [6.365, 9.255, 23.601], [4.616, 4.038, 25.566], [9.868, 6.53, 23.795], [4.615, 1.596, 25.611], [9.868, 9.258, 23.599], [6.368, 8.002, 25.187], [2.595, 5.427, 17.758], [10.384, 1.463, 19.099], [2.868, 9.253, 23.6], [5.367, 7.655, 19.001], [9.917, 0.65, 21.11], [1.093, 10.493, 21.987], [6.962, 9.002, 19.272], [1.116, 5.412, 24.095], [9.868, 8.0, 25.182], [1.118, 4.038, 25.567], [1.117, 1.596, 25.613], [3.558, 6.524, 19.088], [2.868, 8.001, 25.188], [2.866, 1.279, 23.795], [9.854, 9.476, 20.089], [3.234, 0.145, 14.214], [9.867, 2.746, 25.195], [6.367, 2.745, 25.193], [0.318, 0.877, 16.232], [9.91, 4.145, 21.536], [8.116, 4.038, 25.569], [2.538, 0.718, 19.92], [2.866, 4.003, 23.612], [2.473, 4.331, 19.58], [10.037, 4.538, 19.556], [4.616, 0.163, 24.081], [1.112, 6.851, 25.617], [6.367, 1.28, 23.799], [6.398, 9.662, 21.345], [1.64, 2.469, 19.485], [8.117, 1.596, 25.615], [2.767, 5.868, 21.027], [4.499, 5.422, 21.893], [6.616, 10.452, 15.464], [0.988, 3.232, 17.614], [1.116, 9.291, 25.553], [8.841, 8.73, 18.674], [8.117, 0.166, 24.082], [5.95, 7.682, 21.144], [0.634, 2.535, 21.244], [6.375, 5.577, 21.155], [2.867, 2.745, 25.191], [8.342, 2.19, 15.984], [5.405, 2.526, 16.733], [9.769, 2.349, 17.221], [6.372, 3.56, 20.513], [8.644, 10.467, 17.584], [0.011, 8.257, 12.183], [4.024, 9.124, 19.647], [9.176, 4.624, 17.265], [1.448, 9.215, 18.103], [9.69, 5.314, 12.845], [5.317, 7.768, 16.945], [1.925, 6.365, 13.422], [7.209, 2.367, 20.128], [4.238, 8.514, 14.719], [9.846, 9.017, 14.664], [2.673, 10.092, 16.167], [3.47, 4.044, 16.594], [9.784, 8.148, 16.951], [0.842, 6.315, 12.013], [8.159, 10.438, 21.961], [6.474, 1.04, 20.273], [4.668, 4.969, 12.929], [1.621, 9.48, 13.856], [4.834, 0.106, 13.097], [3.894, 2.581, 16.56], [9.797, 5.486, 18.352], [6.798, 0.829, 17.039], [0.692, 9.275, 16.274], [10.272, 6.132, 10.378], [4.527, 7.394, 15.672]]}, "structure_after_r2SCAN": {"cell_angstrom": [10.5, 10.5, 31.0], "elements": "O O Si O Si O O O O O Si Si O O O O O O O Si O O Si O O O O O Si O O O O Si O Si O Si O O Si O O O Si O O O Si O Si Si Si Si Si O O O O O O O O O Si Si Si Si O Si O Si Hf O O O Hf Hf O O O O O O Hf Hf O O O O O O O O O O O O O O O Hf Hf O O Hf Hf O O Hf Hf O O O Hf O O Hf Hf Hf O Hf O O O O O Hf O O Hf Hf O Hf O O O O Hf Hf O O Hf Hf O O U O O O O O O O O O P O O O O O U O O O O O P P U U O P", "tags": "000100110111100000111011001101010000010101100100101111111100111110000000112212212121222121111221222222112111122221221122112121122211211112121112111111111111111111111111111111", "positions_angstrom": [[3.497, 2.172, 6.478], [4.709, 10.22, 8.805], [0.591, 2.062, 8.84], [9.097, 2.796, 12.431], [2.102, 1.363, 6.488], [1.678, 7.81, 5.38], [0.916, 2.088, 10.452], [2.84, 3.526, 11.547], [9.574, 1.588, 8.496], [8.656, 0.68, 10.754], [6.818, 3.957, 9.922], [8.453, 4.279, 12.465], [5.407, 3.827, 10.71], [1.025, 2.388, 5.823], [9.637, 4.157, 6.571], [4.038, 8.484, 6.032], [7.383, 0.137, 8.447], [5.687, 0.768, 6.638], [5.233, 7.824, 10.641], [4.149, 4.463, 11.476], [7.432, 2.58, 9.419], [10.448, 8.305, 9.113], [4.653, 1.013, 9.792], [7.876, 4.618, 10.962], [1.365, 6.654, 7.761], [8.922, 6.267, 8.192], [7.97, 7.573, 10.269], [2.38, 7.842, 10.06], [2.509, 8.99, 6.138], [10.067, 0.34, 12.763], [2.26, 10.498, 5.613], [3.235, 1.104, 10.473], [4.19, 7.248, 8.409], [8.236, 1.189, 9.315], [9.948, 6.637, 5.845], [6.011, 10.142, 7.779], [7.526, 5.428, 6.151], [3.92, 7.198, 9.976], [5.747, 3.474, 6.553], [6.655, 6.716, 12.487], [4.978, 2.168, 7.093], [6.927, 9.258, 11.952], [3.408, 1.685, 17.789], [4.911, 2.234, 8.736], [9.001, 5.64, 6.7], [5.62, 6.199, 14.942], [5.216, 6.1, 6.513], [1.629, 1.094, 8.037], [0.079, 9.411, 13.304], [0.963, 3.523, 8.2], [6.046, 5.605, 13.504], [9.313, 7.148, 9.473], [6.192, 0.157, 12.316], [2.258, 1.963, 11.439], [6.724, 7.82, 11.328], [3.569, 5.769, 10.661], [3.755, 1.773, 15.269], [2.264, 1.309, 12.876], [6.573, 4.87, 8.606], [2.074, 9.091, 7.691], [7.381, 1.012, 13.005], [5.814, 0.896, 10.896], [7.243, 4.494, 13.538], [9.201, 6.492, 18.96], [8.815, 1.209, 12.284], [6.244, 4.941, 6.999], [4.938, 7.596, 7.041], [1.471, 7.997, 8.686], [6.199, 8.6, 7.313], [1.042, 6.544, 6.162], [1.518, 5.007, 5.878], [0.704, 3.779, 6.598], [3.039, 9.438, 21.365], [0.98, 5.906, 18.12], [6.591, 6.366, 23.76], [10.091, 3.843, 23.571], [3.298, 10.106, 18.165], [8.341, 5.251, 24.053], [8.336, 9.13, 25.506], [8.742, 2.249, 20.991], [6.591, 3.842, 23.569], [8.461, 5.14, 21.847], [3.09, 6.366, 23.762], [7.973, 2.325, 18.606], [4.84, 5.252, 24.052], [1.339, 0.004, 24.038], [8.344, 6.691, 25.573], [2.54, 7.58, 21.163], [10.09, 1.123, 23.752], [4.863, 10.202, 21.909], [5.25, 10.252, 17.597], [6.462, 5.774, 19.191], [3.377, 6.451, 16.18], [4.838, 9.131, 25.51], [4.84, 6.69, 25.576], [1.228, 5.138, 21.845], [6.588, 9.094, 23.557], [4.838, 3.877, 25.522], [10.09, 6.369, 23.751], [4.838, 1.435, 25.567], [10.091, 9.097, 23.555], [6.591, 7.841, 25.143], [2.824, 5.208, 17.769], [10.604, 1.41, 19.02], [3.09, 9.092, 23.556], [5.567, 7.488, 18.917], [10.131, 0.499, 21.15], [1.318, 10.322, 21.952], [7.206, 8.907, 18.973], [1.339, 5.251, 24.051], [10.091, 7.839, 25.138], [1.341, 3.878, 25.523], [1.34, 1.435, 25.569], [3.796, 6.329, 19.06], [3.09, 7.84, 25.144], [3.089, 1.118, 23.751], [9.98, 9.345, 20.132], [3.25, 0.032, 14.264], [10.09, 2.585, 25.151], [6.59, 2.584, 25.149], [0.535, 0.986, 15.998], [10.136, 3.993, 21.513], [8.339, 3.877, 25.525], [2.746, 0.538, 19.916], [3.088, 3.842, 23.568], [2.741, 4.134, 19.619], [10.14, 4.267, 19.468], [4.838, 0.002, 24.037], [1.335, 6.69, 25.573], [6.59, 1.118, 23.755], [6.621, 9.518, 21.322], [1.9, 2.302, 19.498], [8.34, 1.435, 25.571], [2.997, 5.714, 21.015], [4.759, 5.333, 21.845], [7.034, 10.219, 15.704], [1.27, 3.209, 17.602], [1.339, 9.13, 25.509], [9.144, 8.518, 18.667], [8.34, 0.005, 24.038], [6.303, 7.57, 21.011], [0.849, 2.367, 21.22], [6.62, 5.426, 21.086], [3.09, 2.584, 25.147], [8.555, 2.063, 16.152], [5.688, 2.199, 16.813], [9.985, 2.43, 17.263], [6.577, 3.374, 20.48], [9.127, 10.226, 17.482], [-0.0, 8.169, 12.218], [4.208, 8.934, 19.568], [9.501, 4.668, 17.147], [1.357, 9.416, 18.119], [9.723, 5.245, 12.804], [5.386, 7.659, 16.891], [1.851, 6.337, 13.45], [7.47, 2.233, 20.086], [4.264, 8.312, 14.657], [9.735, 9.1, 14.635], [2.781, 9.918, 16.163], [3.857, 3.852, 16.692], [10.155, 7.887, 16.916], [0.842, 6.281, 12.01], [8.341, 10.328, 21.936], [6.76, 0.856, 20.04], [4.674, 4.96, 12.909], [1.596, 9.432, 13.847], [4.876, 0.006, 13.164], [4.183, 2.369, 16.602], [10.056, 5.376, 18.383], [7.02, 0.496, 17.327], [0.508, 9.495, 16.293], [10.28, 6.125, 10.368], [4.598, 7.231, 15.636]]}, "run_times": ["melt and quench of 2 cells with the learned potential PET-MAD, 64 runs (174 atoms): 2,369 to 5,615 s each on 4 vCPUs (AMD EPYC, Intel Xeon).", "r²SCAN relaxation, 128 runs (174 atoms): 483 to 8,116 s each on 16 vCPUs (AMD EPYC, Intel Xeon).", "HSE06 single point, 4 runs (174 atoms): 619 to 844 s each on 16 vCPUs (AMD EPYC)."]}